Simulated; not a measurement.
{"formula": "MnF4", "space_group": "Cmce", "property": "refractive index and optical absorption", "method": {"name": "r²SCAN+U+rVV10 by independent particles, moved to HSE06's gap, without excitons, local fields, phonons or spin–orbit coupling", "program": "dft", "known_error": "We have no test on magnets, and in our tests on 54 other crystals with direct gaps over 1.2 eV, it missed the refractive index measured below the gap by 3% on average."}, "notes": ["In a magnet one shift for all transitions is crude, and those within an ion's own shell, which colour many such crystals, are missing. Local fields would lower the index and the absorption most for light polarised perpendicular to its layers. In our tests on four layered semiconductors, that index less the one within the layers was 0.2 to 0.6 too high, so a large birefringence may be half the real one, and a small one many times too small or of the wrong sign.", "The onsets share the error of HSE06's gap. In our tests on 44 magnetic insulators of 3d metals, HSE06 missed the measured gap, mostly an edge of absorption, by 0.7 eV on average, and was usually too wide.", "Coordinates of k are in the reciprocal axes of the conventional cell.", "The remaining notes are on the crystal's structure and ground state.", "In our tests on five chlorides and bromides, the gap in r²SCAN with a U was up to 1.5 eV too narrow. We have tested no fluoride, whose gap may be several eV too narrow.", "r²SCAN+U+rVV10 can choose the wrong magnetic order, or give one to a crystal that really has none."], "structure": {"cell": {"a": 5.269, "b": 9.44, "c": 4.481}, "sites": [["Mn", "4a", 0, 0, 0], ["F", "8e", 0.25, 0.0749, 0.25], ["F", "8f", 0, 0.1564, 0.7977]], "relaxed_in": "r²SCAN+U+rVV10 (U = 1.7 eV on Mn)", "starting_structure": "a calculated one from the Materials Project"}, "values": {"refractive_index_at_long_wavelengths": 1.84, "electronic_permittivity": 3.38, "refractive_index_at_589_nm": 1.9, "refractive_index_at_589_nm_by_polarisation": {"along a": 1.84, "along b": 1.95, "along c": 1.92}, "birefringence_at_long_wavelengths": 0.119, "birefringence_at_589_nm": 0.115, "abbe_number": 16, "onset_of_direct_absorption_at_1_per_μm_eV": 3.18, "onset_above_band_gap_eV": 0.22, "onset_of_direct_absorption_at_10_per_μm_eV": 4.11, "direct_absorption_at_589_nm_per_μm": 0, "efficiency_of_an_ideal_solar_cell_0.5_μm_thick_by_direct_absorption_percent": 2.7}, "ground_state": {"method": "r²SCAN+U+rVV10", "program": "dft", "energy_above_hull_meV_per_atom": 55, "magnetic_order": "antiferromagnetic"}, "notes_on_the_results": {"notes": ["Every transition is moved up by 1.51 eV, which makes the least direct gap 3.16 eV, as in HSE06. The band gap in HSE06 is 2.96 eV, and without phonons nothing is absorbed between the two.", "The transition across r²SCAN+U+rVV10's least direct gap, at a point near k = (0.01, 0.78, 0.07), is weak: its Kane energy 2|p|²/m is 0.02 eV, as a mean over polarisations (0.00 along a, 0.01 along b and 0.05 along c). No transition at that point up to 3.0 eV higher has a mean Kane energy of 1 eV.", "The polarisations' onsets lie close together: their spread, from where one reaches 1 per μm to where all do, is 0.06 eV.", "Up to 10 eV, the mean ε₂, smoothed by 0.1 eV, has 5 peaks, of which the lowest in energy and the most prominent are 0.66 at 3.6 eV, 2.2 at 4.6 eV, 5.2 at 6.2 eV and 4.9 at 8.1 eV.", "Sunlight (AM1.5G) offers 2.1 mA/cm² above the band gap of 2.96 eV, of which a film 500 nm thick on a mirror, with no reflection at its front, absorbs 1.1 by direct transitions. With only the radiative loss of a perfect absorber with that gap, a film's efficiency would be 2.7%.", "The remaining notes are on the crystal's structure and ground state.", "The crystal's relaxation began in space group P2_1/c with 10 atoms in the primitive cell, and ended within 0.03 Å of the higher symmetry of space group Cmce.", "The crystal lies 55 meV per atom above another structure of this formula, one from the Materials Project in space group I4_1/a."]}, "run_times": {"this_property": ["HSE06 single point with band energies (10 atoms, 64 k-points, bands at 2 k-points, spin-polarised): 51 s on 16 vCPUs (Intel Xeon).", "r²SCAN+U+rVV10 single point with independent-particle optics (10 atoms, 336 k-points, 168-point k-mesh for the optics, 80 bands, k·p interpolation between the k-points, spin-polarised): 58 s on 16 vCPUs (Intel Xeon).", "r²SCAN+U+rVV10 single point with independent-particle optics (10 atoms, 336 k-points, 1 k-point for the optics, 25 empty bands, spin-polarised): 69 s on 16 vCPUs (Intel Xeon).", "Together these used 47 vCPU-minutes."]}}